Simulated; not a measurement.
{"formula": "Cu2CdSnSe4", "space_group": "I-42m", "property": "thermal expansion", "method": {"name": "the quasi-harmonic approximation to first order (Grüneisen's relation), by finite displacements in r²SCAN", "program": "The DFT code for the forces and stresses, with our own scripts for the phonons and their sums", "known_error": "In our test of r²SCAN on 24 metals, mostly elements, the mean coefficient near 300 K was typically 10% from the measured one, and nine in ten were within 27%, while along an axis r²SCAN and PBEsol differed by up to 7 × 10⁻⁶/K in seven metals, and by 17 in a layered one."}, "notes": ["The phonons are frozen waves at 3 special wavevectors, in supercells of up to 32 atoms, with the crystal pulled and pushed by up to 0.8%.", "The modes and the stiffness are kept as at 0 K, so above 300 K a real crystal's coefficient usually rises further than these do.", "The full quasi-harmonic approximation, which lets the crystal soften as it swells, is no surer than the first order. Here the full approximation takes each frequency as a straight line in the strain. In our test on seven cubic crystals, a fifth to a third of its rise over the first-order value came from that simplification.", "The listed modes are at the volume of 0 K, and their Grüneisen parameters are for pressure from all sides. A single mode's is less sure than a group's, above all at a low frequency.", "In a metal the axes are much less sure than their mean.", "Left out are defects, melting and other changes of phase, and any anharmonicity beyond the modes' shift with strain.", "A mean coefficient is over the directions, and at one temperature unless a range is named. The bulk moduli are Reuss's bound. Those at 0 and 300 K are the static lattice's at those temperatures' volumes, so they have only the softening that comes from swelling. The modes are grouped by frequency, and their Grüneisen parameters are weighted by heat capacity. Those, the thermal pressures and any compliances are at the volume of 0 K with zero-point motion, and the mean coefficient is the thermal pressure over three times the modulus there.", "Wavevectors q are in the reciprocal axes of the conventional cell.", "The values leave out spin–orbit coupling.", "The remaining notes are on the crystal's structure and ground state.", "r²SCAN puts Cu's and Ag's filled d levels too high, so such a compound's gap is typically 0.6 to 1.1 eV too narrow, and can close."], "values": {"mean_linear_expansion_at_300_K_1e-6_per_K": 9.3, "expansion_by_axis_at_300_K_1e-6_per_K": {"a": 10.1, "b": 10.1, "c": 7.6}, "thermal_pressure_by_axis_at_300_K_MPa_per_K": {"a": 1.7, "b": 1.7, "c": 1.6}, "compliances_at_0_K_per_TPa": {"S11 + S12": 16.0, "S13": -10.6, "S33": 27.3}, "mean_linear_expansion_by_temperature_1e-6_per_K": {"100 K": 5.5, "200 K": 8.5, "300 K": 9.3, "400 K": 9.6, "500 K": 9.7, "700 K": 9.9, "1000 K": 10.0, "1300 K": 10.0}, "mean_linear_expansion_from_300_to_1000_K_1e-6_per_K": 9.8, "fully_quasi_harmonic_expansion_at_300_K_1e-6_per_K": 9.9, "mean_gruneisen_parameter_at_300_K": 1.02, "mean_frequency_by_third_of_the_modes_cm-1": {"lowest": 55, "middle": 144, "highest": 197}, "gruneisen_parameter_by_third_of_the_modes": {"lowest": -0.6, "middle": 1.9, "highest": 1.9}, "part_of_mean_expansion_by_third_of_the_modes_1e-6_per_K": {"lowest": -2.0, "middle": 5.7, "highest": 5.6}, "thermal_pressure_at_300_K_MPa_per_K": 1.7, "zero_point_swelling_percent_of_volume": 0.42, "volume_at_300_K_Å3_per_atom": 24.78, "density_at_300_K_g_per_cm3": 5.65, "static_bulk_modulus_GPa": 60, "bulk_modulus_at_0_K_GPa": 59, "bulk_modulus_at_300_K_GPa": 58, "heat_capacity_at_constant_pressure_at_300_K_J_per_K_mol_atoms": 24.2, "specific_heat_at_300_K_J_per_g_K": 0.287, "calculated_wavevectors": [{"at": "q = (1/4, 0, 1/4)", "percent_of_zone": 25.0, "modes_as_cm-1_and_gruneisen_parameter": [[27, -0.6], [35, -0.2], [50, -1.6], [55, -1.0], [58, 0.6], [61, -0.2], [66, 0.0], [74, -0.3], [77, -0.2], [128, 1.9], [129, 2.1], [133, 2.1], [165, 1.8], [169, 2.0], [172, 2.53], [175, 1.8], [176, 2.06], [179, 2.58], [181, 2.39], [185, 1.75], [187, 2.38], [216, 1.44], [221, 1.38], [227, 1.38]]}, {"at": "q = (1/4, 0, 3/4)", "percent_of_zone": 25.0, "modes_as_cm-1_and_gruneisen_parameter": [[37, -0.9], [48, -0.8], [51, -1.0], [53, -0.7], [56, -1.1], [61, -0.7], [69, -0.5], [72, -0.4], [89, 1.3], [116, 1.7], [128, 1.9], [137, 2.2], [162, 1.9], [169, 1.9], [171, 2.2], [176, 2.52], [176, 2.66], [180, 2.38], [181, 2.36], [183, 2.08], [186, 1.65], [216, 1.42], [221, 1.34], [231, 1.34]]}, {"at": "q = (1/2, 1/4, 1/4)", "percent_of_zone": 50.0, "modes_as_cm-1_and_gruneisen_parameter": [[42, -1.4], [48, -1.1], [48, -0.9], [52, -0.8], [54, -0.5], [59, -0.5], [65, -0.1], [73, 0.0], [106, 1.4], [116, 1.4], [127, 1.9], [130, 2.0], [163, 2.0], [168, 2.0], [171, 1.96], [175, 2.69], [176, 2.51], [179, 1.9], [181, 2.44], [183, 2.4], [190, 1.8], [216, 1.4], [218, 1.38], [230, 1.36]]}]}, "measured": ["Measured: density 5.77 g/cm³ (tetragonal).", "Measured: density 5.77 g/cm³ (stannite, 298 K).", "Measured: volume 24.26 Å³/atom (diffraction)."], "structure": {"cell": {"a": 5.853, "c": 11.467}, "sites": [["Cu", "4d", 0, 0.5, 0.25], ["Cd", "2a", 0, 0, 0], ["Sn", "2b", 0, 0, 0.5], ["Se", "8i", 0.2441, 0.2441, 0.3595]], "relaxed_in": "r²SCAN", "starting_structure": "a measured one from the Crystallography Open Database"}, "ground_state": {"method": "r²SCAN", "program": "dft", "energy_above_hull_meV_per_atom": 7, "magnetic_order": "none"}, "notes_on_the_results": {"notes": ["As a check, another set that samples the zone more coarsely (3 special wavevectors, in supercells of up to 32 atoms) gives a mean coefficient of 9.0 × 10⁻⁶/K and a mean Grüneisen parameter of 1.00, both at 300 K. Along an axis the two sets' coefficients differ by up to 1.0 × 10⁻⁶/K. Both sets were chosen by the learned potentials PET-OMAD and PET-MAD, which give 8.0 and 8.1 × 10⁻⁶/K for the mean coefficient at 300 K, on structures that the potentials relaxed and DFT didn't.", "In the coarser set of wavevectors, the Grüneisen parameters of the groups of modes differ by up to 0.11, and their mean frequencies by up to 1%.", "Modes with a negative Grüneisen parameter cancel 18% of what the rest adds to the mean coefficient. In the coarser set that share is 21%.", "In DFT the crystal has no imaginary mode at the wavevectors that were calculated for these numbers, near the volume that zero-point motion gives it. The electrons are smeared by 0.25 eV, which can hide an instability that comes from states near the Fermi level. The crystal is stable throughout the zone in the learned potentials PET-OMAD, PET-MAD and PET-OMat, on structures that the potentials relaxed and DFT didn't.", "A separate calculation of its harmonic spectrum, by frozen waves, found no imaginary mode at its own wavevectors."]}, "run_times": {"this_property": ["The learned potential PET-OMAD, relaxation, and quasi-harmonic phonons in supercells (8-atom unit cell): 1.7 min on 4 vCPUs (AMD EPYC).", "The learned potential PET-MAD, relaxation, and quasi-harmonic phonons in supercells (8-atom unit cell): 2.5 min on 4 vCPUs (AMD EPYC).", "The learned potential PET-OMat, relaxation, and quasi-harmonic phonons in supercells (8-atom unit cell): 99 s on 4 vCPUs (AMD EPYC).", "r²SCAN single point, 14 runs (8 atoms, 432 k-points): 32 to 44 s each on 4 vCPUs (AMD EPYC), summing to 8.6 min.", "r²SCAN single point, 256 runs (32 atoms): from 24 s (36 k-points) to 93 s (50 k-points) on 16 vCPUs, summing to 3.5 h.", "Together these used 57 vCPU-hours."]}}